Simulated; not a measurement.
{"formula": "YAg3Ga", "space_group": "Pmmn", "property": "Bader charges", "method": {"name": "r²SCAN, with Bader's analysis of the density", "program": "our DFT code", "known_error": "In our tests on over 100 crystals, our DFT code's and VASP's mean charges of an element differed by 0.01 e in the median, and by about 0.3 e at most, in perchlorates, where our DFT code's match a calculation with all the electrons."}, "notes": ["A Bader charge is not an oxidation state: in a salt it's usually smaller, and in an alloy it also counts how the atoms share the space.", "Our own script averages the atoms' charges, and gives any maximum of the density on a bond between two like atoms of a non-metal or metalloid to those atoms.", "Electrons between the atoms, as in an electride, count as an atom's unless the density has a maximum there."], "structure": {"origin_choice": 2, "cell": {"a": 4.772, "b": 6.481, "c": 6.336}, "sites": [["Y", "2a", 0.25, 0.25, 0.2458], ["Ag", "2b", 0.25, 0.75, 0.0525], ["Ag", "4e", 0.25, 0.0445, 0.7313], ["Ga", "2b", 0.25, 0.75, 0.4439]], "relaxed_in": "r²SCAN", "starting_structure": "a calculated one from the Alexandria database"}, "values": {"mean_charges_e": {"Y": 1.73, "Ag": -0.53, "Ga": -0.12}, "mean_basin_volumes_Å3": {"Y": 16.1, "Ag": 21.3, "Ga": 17.9}}, "ground_state": {"method": "r²SCAN", "program": "our DFT code", "energy_above_hull_meV_per_atom": 99, "magnetic_order": "none"}, "run_times": {"this_property": ["Our DFT code, r²SCAN single point with Bader charges (10 atoms, 480 k-points): 78 s on 4 vCPUs (Intel Xeon)."]}}